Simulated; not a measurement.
{"material": "amorphous Ga₀.₉In₀.₁O₁.₅ on Si", "family": "amorphous insulators on silicon, germanium and other cubic channels", "design": {"channel": "Si", "host": "Ga", "guest": "In", "share": 0.1, "nitrogen": 0}, "what": "one cell of amorphous Ga₀.₉In₀.₁O₁.₅", "formula": "Ga45In5O75", "method": "Quenched from the melt with the learned potential PET-MAD, which also gave the vibrations, and relaxed with its cell in r²SCAN (our DFT code). The gap with vibrations is from one snapshot, so its difference from the gap at rest is noisy. A gap is at Γ. It passes over one filled level for every 20 anions, and up to as many empty ones that are spread over fewer than ten atoms. The optical permittivity is from r²SCAN in VASP.", "check_against_measurements": {"summary": "This method failed its check, against internal photoemission from one group on 12 channels and photoemission from seven groups on silicon. Between channels, a change in the insulator's conduction edge over the channel's valence edge was 0.68 eV off (root mean square), where 0.5 was allowed and predicting no change gives 0.70. A change of insulator was 0.69 eV off for electrons, against 0.64, and 0.87 for holes, against 0.92. Without silica, both were about twice as far off as predicting no change. Against internal photoemission, the conduction edges of insulators other than silica lay 0.5 eV too low on silicon, on average, and 0.5 eV too high on germanium. Barriers for holes were 0.7 eV too high on average, and Al₂O₃'s and HfO₂'s on silicon 0.9 to 2.3 eV too high. Nine of the alloy channels weren't compared, SiGe among them. The channel's gap, which the barrier for electrons subtracts, is unchecked, as are the density, the permittivity and the bonds.", "properties": {}}, "caveats": ["By our own rule, a cell is partly crystallised if its cations' strongest Bragg peak is over half a perfect crystal's. Glassy ones have 0.15 to 0.4 of it, and some lie between.", "The hybrid's gaps of these glasses can miss those of real films by about 2 eV either way. Silica's is 9.9 eV against a measured 8.9 (Afanas'ev and Stesmans, 2000)."], "quench_ps": 14.1, "partly_crystallised": false, "density_g_cm3": 4.947, "optical_permittivity_zz": 3.411, "gap_ev": {"r2scan": 2.359, "hse06": 3.494, "dielectric_dependent_pbe0": 4.665, "dielectric_dependent_pbe0_with_vibrations": 4.487}, "cations": {"Ga": {"anions_around": 4.267, "median_bond_angstrom": 1.864}, "In": {"anions_around": 5.0, "median_bond_angstrom": 2.136}}, "largest_force_left_ev_angstrom": 0.061, "structure_from_learned_potential": {"lattice_angstrom": [[11.831, 0.0, 0.0], [0.0, 11.831, 0.0], [0.0, 0.0, 11.831]], "sites_fractional": [["O", 0.1861, 0.3082, 0.1871], ["O", 0.1544, 0.1289, 0.3706], ["O", 0.8085, 0.5309, 0.0315], ["O", 0.6267, 0.8855, 0.0978], ["Ga", 0.3434, 0.0557, 0.822], ["Ga", 0.8489, 0.8805, 0.461], ["Ga", 0.7111, 0.0285, 0.834], ["Ga", 0.5433, 0.5857, 0.8496], ["O", 0.5481, 0.0757, 0.188], ["O", 0.3877, 0.2367, 0.1024], ["Ga", 0.9765, 0.9252, 0.1273], ["Ga", 0.408, 0.0797, 0.1199], ["In", 0.48, 0.7551, 0.4798], ["O", 0.9384, 0.4658, 0.838], ["O", 0.8332, 0.9784, 0.1564], ["O", 0.6804, 0.1004, 0.9682], ["O", 0.5506, 0.3243, 0.9556], ["Ga", 0.1354, 0.4571, 0.6166], ["Ga", 0.09, 0.5351, 0.3723], ["Ga", 0.6107, 0.1764, 0.2889], ["O", 0.0951, 0.9041, 0.7868], ["Ga", 0.6776, 0.8139, 0.2385], ["Ga", 0.0978, 0.1939, 0.2444], ["Ga", 0.9173, 0.3271, 0.9096], ["O", 0.4017, 0.0789, 0.9644], ["Ga", 0.1008, 0.6708, 0.1038], ["Ga", 0.6866, 0.0339, 0.11], ["Ga", 0.3458, 0.7141, 0.9805], ["O", 0.3675, 0.203, 0.3397], ["O", 0.8447, 0.2025, 0.6081], ["O", 0.8668, 0.0336, 0.8044], ["O", 0.771, 0.4481, 0.6303], ["O", 0.9996, 0.4067, 0.0442], ["Ga", 0.1342, 0.4329, 0.1113], ["O", 0.552, 0.4715, 0.754], ["In", 0.664, 0.4523, 0.3496], ["O", 0.8312, 0.6522, 0.7871], ["O", 0.7726, 0.7139, 0.1785], ["Ga", 0.8661, 0.4081, 0.1233], ["In", 0.0344, 0.0525, 0.8683], ["O", 0.7271, 0.8946, 0.365], ["O", 0.5893, 0.5366, 0.2033], ["O", 0.1357, 0.7635, 0.6189], ["Ga", 0.2425, 0.6809, 0.6984], ["Ga", 0.5192, 0.1733, 0.672], ["Ga", 0.8856, 0.0601, 0.6554], ["Ga", 0.8766, 0.5223, 0.7048], ["O", 0.2035, 0.52, 0.4862], ["Ga", 0.6944, 0.6062, 0.107], ["O", 0.03, 0.0318, 0.6117], ["O", 0.5538, 0.3117, 0.3357], ["O", 0.3991, 0.7186, 0.1361], ["O", 0.9953, 0.9005, 0.4092], ["O", 0.4658, 0.9309, 0.4364], ["O", 0.6111, 0.8358, 0.5756], ["O", 0.6416, 0.108, 0.4289], ["O", 0.3989, 0.5795, 0.9145], ["O", 0.6941, 0.8748, 0.852], ["Ga", 0.473, 0.6343, 0.2485], ["O", 0.3778, 0.7237, 0.6358], ["Ga", 0.1639, 0.9254, 0.65], ["Ga", 0.6846, 0.2598, 0.9502], ["Ga", 0.8989, 0.5959, 0.9224], ["O", 0.566, 0.7142, 0.7603], ["O", 0.3465, 0.936, 0.7262], ["O", 0.6058, 0.5448, 0.4841], ["O", 0.2398, 0.7316, 0.8491], ["Ga", 0.4547, 0.2691, 0.4555], ["O", 0.9101, 0.1047, 0.3919], ["O", 0.101, 0.5543, 0.2147], ["O", 0.1987, 0.5391, 0.0176], ["O", 0.8143, 0.2955, 0.0303], ["O", 0.7888, 0.9904, 0.5546], ["O", 0.2051, 0.9701, 0.5098], ["Ga", 0.6178, 0.958, 0.473], ["O", 0.2773, 0.3386, 0.8953], ["O", 0.1977, 0.1085, 0.8107], ["O", 0.3527, 0.4535, 0.2774], ["Ga", 0.113, 0.8078, 0.9094], ["Ga", 0.5993, 0.8123, 0.9619], ["O", 0.023, 0.4109, 0.4271], ["O", 0.3947, 0.6361, 0.3867], ["Ga", 0.8832, 0.1164, 0.2347], ["O", 0.7701, 0.307, 0.4166], ["O", 0.7802, 0.2788, 0.8249], ["O", 0.0278, 0.0698, 0.1757], ["O", 0.3235, 0.9851, 0.207], ["In", 0.7242, 0.7722, 0.7008], ["Ga", 0.171, 0.2621, 0.8016], ["Ga", 0.4413, 0.8129, 0.7516], ["O", 0.4222, 0.4045, 0.5265], ["Ga", 0.7481, 0.3035, 0.6767], ["Ga", 0.3428, 0.3106, 0.2285], ["Ga", 0.7846, 0.1585, 0.4702], ["Ga", 0.5681, 0.4559, 0.6043], ["O", 0.0249, 0.7898, 0.1887], ["O", 0.2314, 0.7968, 0.3195], ["O", 0.6037, 0.2957, 0.614], ["Ga", 0.0826, 0.796, 0.3348], ["Ga", 0.9025, 0.3554, 0.3582], ["O", 0.8641, 0.7678, 0.5734], ["O", 0.2128, 0.7801, 0.056], ["Ga", 0.0044, 0.6995, 0.5653], ["O", 0.8231, 0.4584, 0.2618], ["O", 0.7382, 0.1646, 0.2025], ["O", 0.008, 0.5566, 0.6271], ["O", 0.0316, 0.2287, 0.8792], ["O", 0.4321, 0.1466, 0.5454], ["Ga", 0.3472, 0.4969, 0.427], ["Ga", 0.0598, 0.0427, 0.4565], ["O", 0.1302, 0.3171, 0.6671], ["O", 0.955, 0.2674, 0.2376], ["O", 0.6167, 0.6552, 0.9763], ["Ga", 0.2704, 0.495, 0.8829], ["O", 0.2242, 0.5302, 0.7337], ["O", 0.0162, 0.688, 0.9684], ["Ga", 0.4172, 0.2509, 0.9397], ["Ga", 0.3002, 0.8331, 0.1899], ["In", 0.33, 0.0421, 0.4107], ["O", 0.0358, 0.9256, 0.9872], ["O", 0.0271, 0.6719, 0.4124], ["O", 0.6326, 0.0799, 0.7147], ["O", 0.4151, 0.1923, 0.7844], ["O", 0.5569, 0.7518, 0.3106], ["O", 0.4466, 0.8225, 0.9162]]}, "structure_after_r2scan": {"lattice_angstrom": [[11.745, 0.012, -0.271], [0.012, 12.105, 0.139], [-0.271, 0.139, 11.604]], "sites_fractional": [["O", 0.1882, 0.32, 0.1874], ["O", 0.1514, 0.1333, 0.3721], ["O", 0.8134, 0.5332, 0.0405], ["O", 0.6259, 0.8853, 0.095], ["Ga", 0.3435, 0.0555, 0.8176], ["Ga", 0.8454, 0.8825, 0.4569], ["Ga", 0.7178, 0.0215, 0.8366], ["Ga", 0.5507, 0.5897, 0.8451], ["O", 0.5446, 0.0666, 0.1906], ["O", 0.384, 0.2292, 0.0996], ["Ga", 0.9786, 0.9447, 0.1323], ["Ga", 0.4002, 0.0737, 0.1207], ["In", 0.4585, 0.7669, 0.4758], ["O", 0.9354, 0.4678, 0.8412], ["O", 0.8343, 0.9904, 0.1589], ["O", 0.6864, 0.0978, 0.9662], ["O", 0.5574, 0.3129, 0.9613], ["Ga", 0.1247, 0.456, 0.6033], ["Ga", 0.0877, 0.5472, 0.3703], ["Ga", 0.6047, 0.1746, 0.284], ["O", 0.0999, 0.9087, 0.7937], ["Ga", 0.6696, 0.812, 0.2395], ["Ga", 0.0999, 0.2078, 0.2421], ["Ga", 0.9258, 0.3291, 0.9154], ["O", 0.4054, 0.072, 0.9639], ["Ga", 0.0768, 0.6958, 0.1212], ["Ga", 0.6819, 0.0315, 0.1116], ["Ga", 0.3347, 0.6908, 0.9832], ["O", 0.3627, 0.2023, 0.3352], ["O", 0.8501, 0.1946, 0.61], ["O", 0.8737, 0.0298, 0.8105], ["O", 0.7804, 0.4362, 0.6198], ["O", 0.0067, 0.4129, 0.0476], ["Ga", 0.1454, 0.4502, 0.1084], ["O", 0.5765, 0.4788, 0.7533], ["In", 0.6643, 0.4409, 0.3469], ["O", 0.823, 0.6473, 0.7817], ["O", 0.7707, 0.7146, 0.1921], ["Ga", 0.8764, 0.4084, 0.1308], ["In", 0.0442, 0.0556, 0.8761], ["O", 0.7203, 0.9026, 0.3579], ["O", 0.5911, 0.5383, 0.2041], ["O", 0.1254, 0.767, 0.6221], ["Ga", 0.2324, 0.675, 0.6971], ["Ga", 0.5262, 0.1659, 0.6717], ["Ga", 0.8926, 0.0542, 0.6589], ["Ga", 0.8723, 0.5219, 0.7021], ["O", 0.2073, 0.5237, 0.4819], ["Ga", 0.7005, 0.6067, 0.1138], ["O", 0.0375, 0.0349, 0.6145], ["O", 0.5487, 0.3065, 0.3287], ["O", 0.3936, 0.7089, 0.1371], ["O", 0.9927, 0.9054, 0.4124], ["O", 0.4569, 0.9365, 0.4291], ["O", 0.608, 0.8349, 0.5654], ["O", 0.6376, 0.1071, 0.4289], ["O", 0.406, 0.5766, 0.9007], ["O", 0.6965, 0.8713, 0.8545], ["Ga", 0.4764, 0.6298, 0.2541], ["O", 0.3627, 0.7305, 0.6334], ["Ga", 0.1666, 0.9228, 0.6531], ["Ga", 0.6945, 0.2543, 0.9532], ["Ga", 0.8953, 0.5935, 0.9233], ["O", 0.5591, 0.7212, 0.7588], ["O", 0.3352, 0.9358, 0.7251], ["O", 0.6075, 0.5291, 0.478], ["O", 0.2319, 0.7246, 0.8496], ["Ga", 0.4541, 0.2656, 0.4535], ["O", 0.9098, 0.1078, 0.3879], ["O", 0.1006, 0.5663, 0.2108], ["O", 0.225, 0.5327, 0.0083], ["O", 0.8247, 0.297, 0.0367], ["O", 0.7942, 0.9901, 0.5521], ["O", 0.2003, 0.9613, 0.5033], ["Ga", 0.612, 0.958, 0.4659], ["O", 0.288, 0.3314, 0.8843], ["O", 0.1991, 0.1129, 0.8089], ["O", 0.3575, 0.453, 0.2727], ["Ga", 0.1116, 0.808, 0.9142], ["Ga", 0.5958, 0.8093, 0.9597], ["O", 0.0238, 0.4261, 0.4384], ["O", 0.4008, 0.629, 0.3922], ["Ga", 0.8805, 0.1318, 0.2278], ["O", 0.7718, 0.2999, 0.4162], ["O", 0.7879, 0.276, 0.8277], ["O", 0.0245, 0.0928, 0.1639], ["O", 0.3129, 0.9777, 0.1998], ["In", 0.7175, 0.7745, 0.6994], ["Ga", 0.169, 0.2623, 0.7977], ["Ga", 0.4246, 0.8083, 0.7582], ["O", 0.4233, 0.3954, 0.5267], ["Ga", 0.7594, 0.2967, 0.6743], ["Ga", 0.3487, 0.3126, 0.2218], ["Ga", 0.7851, 0.1515, 0.4693], ["Ga", 0.5757, 0.4465, 0.6036], ["O", 0.0233, 0.8117, 0.2039], ["O", 0.2409, 0.791, 0.3253], ["O", 0.6078, 0.2893, 0.6185], ["Ga", 0.0945, 0.8092, 0.3536], ["Ga", 0.9043, 0.358, 0.3719], ["O", 0.8558, 0.7683, 0.5688], ["O", 0.2033, 0.7736, 0.0604], ["Ga", 0.9947, 0.7007, 0.5649], ["O", 0.8258, 0.4593, 0.2674], ["O", 0.7301, 0.1698, 0.197], ["O", 0.0038, 0.5607, 0.6278], ["O", 0.0376, 0.2305, 0.884], ["O", 0.4308, 0.1438, 0.5443], ["Ga", 0.3492, 0.4926, 0.4254], ["Ga", 0.0561, 0.0459, 0.456], ["O", 0.1197, 0.3199, 0.6618], ["O", 0.9562, 0.2796, 0.2462], ["O", 0.6233, 0.6571, 0.9768], ["Ga", 0.2833, 0.4832, 0.8729], ["O", 0.2234, 0.5254, 0.7247], ["O", 0.0072, 0.6921, 0.9734], ["Ga", 0.4237, 0.2417, 0.9381], ["Ga", 0.3021, 0.8271, 0.189], ["In", 0.3223, 0.0478, 0.4138], ["O", 0.0391, 0.9278, 0.9947], ["O", 0.0282, 0.6801, 0.4115], ["O", 0.6362, 0.0669, 0.7095], ["O", 0.4232, 0.1846, 0.782], ["O", 0.5466, 0.7568, 0.3102], ["O", 0.4376, 0.811, 0.9209]]}, "run_times": ["r²SCAN and HSE06 on the channel's crystal in our DFT code (8 atoms): 26 s on 16 vCPUs (Intel Xeon).", "melt, quench and vibrations of the glass with PET-MAD, 6 runs (125 atoms): 2,489 to 2,679 s each on 4 vCPUs (AMD EPYC).", "r²SCAN relaxation of the glass in our DFT code, 6 runs (125 atoms): 216 to 1,384 s each on 16 vCPUs (AMD EPYC, Intel Xeon).", "levels of the glass in our DFT code, once with HSE06 and twice with dielectric-dependent PBE0, 6 runs (125 atoms): 397 to 1,315 s each on 16 vCPUs (AMD EPYC, Intel Xeon).", "melt and quench of the insulator on the channel with PET-MAD, 10 runs (239 atoms): 764 to 2,021 s each on 16 vCPUs (AMD EPYC, Intel Xeon).", "r²SCAN relaxation of the stack in our DFT code, 10 runs (239 atoms): 159 to 320 s each on 16 vCPUs (AMD EPYC, Intel Xeon)."]}